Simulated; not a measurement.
{"formula": "Y3BiRu4O14", "space_group": "R-3m", "property": "orbital make-up of the electronic states", "method": {"name": "r²SCAN, with Löwdin's projections of the states", "program": "our DFT code", "known_error": "In our tests on 61 crystals, our DFT code and VASP agreed within 0.05 eV on a centre and 1 point on a share nine times in ten, but another choice of orbitals often changes a share by 10 to 60% of itself, and typically moves a centre by 0.1 eV, or by 0.3 for an early metal's d and 0.7 for a metal's p."}, "notes": ["Our DFT code projects the states on free atoms' orbitals, made orthogonal by Löwdin's method, and our own script averages over energy, so counts and shares are approximate.", "A shell's centre is the mean energy of the middle 80% of its filled states, over all its element's atoms, and its marks are the means around their 10% and 90% points. Its count includes its share of the bonds, so a formally empty shell has one too.", "What a shell has below the lowest energy that is counted, as in the 2s bands of N, O and F, is left out, so its count can be short.", "Energies are from the valence-band top, and states are counted down to −12 eV, or −17 for Bi 6s. A shell may have gaps between its marks, so its centre is a mean and needn't be a level. Weight in a distant band can pull a mark far out, and the centre too.", "The shares of the highest filled and the lowest empty state are means over any states that are degenerate with them. Those within 0.3 eV can differ, since a flatter band nearby can outweigh that state.", "The rest of the states lies in shells that aren't named, such as most elements' outer s, or in no orbital, as between the atoms. Most metals' empty p shells aren't projected on, so their neighbours' counts and shares take in part of that weight.", "The d shell of Y is wide enough to take in part of the neighbours' states, so its weight in the filled states can be too high.", "These states are calculated without spin–orbit coupling, which would split Bi 6p.", "The remaining notes are on the crystal's structure and ground state.", "The magnetic orders were compared without spin–orbit coupling, which is strong on Ru, and can change which is lowest.", "r²SCAN can choose the wrong magnetic order, or give one to a crystal that really has none."], "caution": "The crystal's structure or ground state is in some doubt; see the notes after the results.", "values": {"filled_shells": {"Y 4d": {"electrons_per_atom": 1.1, "centre_eV": -4.79, "lower_mark_eV": -6.8, "upper_mark_eV": -2.3}, "Bi 6s": {"electrons_per_atom": 1.8, "centre_eV": -9.2, "lower_mark_eV": -11.0, "upper_mark_eV": -2.1}, "Bi 6p": {"electrons_per_atom": 1.2, "centre_eV": -5.4, "lower_mark_eV": -7.1, "upper_mark_eV": -1.8}, "Ru 4d": {"electrons_per_atom": 5.9, "centre_eV": -3.58, "lower_mark_eV": -7.1, "upper_mark_eV": -0.5}, "O 2p": {"electrons_per_atom": 4.9, "centre_eV": -4.39, "lower_mark_eV": -6.8, "upper_mark_eV": -2.2}}, "shares_within_0.3_eV_of_the_valence_band_top_percent": {"Ru 4d": 71, "O 2p": 24, "Y 4d": 1, "Bi 6s": 1, "the rest": 3}, "shares_within_0.3_eV_of_the_conduction_band_bottom_percent": {"Ru 4d": 75, "O 2p": 20, "Bi 6p": 1, "Y 4d": 1, "the rest": 2}, "shares_of_the_highest_filled_state_percent": {"Ru 4d": 74, "O 2p": 22, "Y 4d": 1, "the rest": 2}, "shares_of_the_lowest_empty_state_percent": {"Ru 4d": 75, "O 2p": 20, "Bi 6s": 1, "Y 4d": 1, "the rest": 3}}, "structure": {"cell": {"a": 7.222, "c": 17.611}, "sites": [["Y", "9d", 0.5, 0, 0.5], ["Bi", "3a", 0, 0, 0], ["Ru", "3b", 0, 0, 0.5], ["Ru", "9e", 0.5, 0, 0], ["O", "6c", 0, 0, 0.129], ["O", "18h", 0.1377, 0.8623, 0.6956], ["O", "18h", 0.1402, 0.8598, 0.4453]], "relaxed_in": "r²SCAN", "starting_structure": "a calculated one from the Materials Project"}, "ground_state": {"method": "r²SCAN", "program": "our DFT code", "energy_above_hull_meV_per_atom": 4, "magnetic_order": "antiferromagnetic"}, "notes_on_the_results": {"notes": ["The remaining notes are on the crystal's structure and ground state.", "One compound that might be among its lowest competing phases, Bi₁₅Ru₁₆O₅₅ (from the Materials Project, space group Cm, with 172 atoms in its primitive cell), went uncalculated, so the energy above the hull may be too low.", "In its magnetic order, a distortion shifts atoms by up to 0.06 Å, which is averaged out in the structure that is given.", "The ground state's band edges weren't searched for again with spin–orbit coupling, so its gap with that may be too wide.", "Without a U, the gap in r²SCAN of a compound with moments on an open d shell can be several times too narrow."]}, "run_times": {"this_property": ["Our DFT code, r²SCAN single point with density of states (44 atoms, 48 k-points, 384-point k-mesh for the density of states, spin-polarised): 20 min on 16 vCPUs (AMD EPYC)."]}}